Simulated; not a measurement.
{"film": "amorphous In–Ga–Zn oxide (In:Ga:Zn = 1:3:6)", "defect": "none", "method": "Plane-wave PAW DFT in VASP 6.6.1, with the potentials In_d, Ga_d_GW, Zn, O and H, at 450 eV, in a periodic amorphous cell of about 72 metal atoms, made self-consistent at the one k-point (¼, ¼, ¼). Each run begins with a rough one in PBEsol, which in a charged cell gives a BRMIX warning, as it starts from neutral atoms. Every run is a single point at a structure that r²SCAN relaxed in our DFT code, in a cell that a learned potential had quenched. The O K edge is the absorption of X-rays by one O's 1s electron, in the dipole approximation, as the mean of three polarisations. The cell is made self-consistent, without spin, with a whole 1s electron or half of one taken from that O and from the cell, in the meta-GGA r²SCAN or LAK. With that density held, the empty levels are found at four special k-points. A line's energy is its level, plus the cost in total energy of the whole hole in the same functional, plus one constant for each method, which puts crystalline ZnO's highest peak at 537.6 eV, the median of seven published spectra, which span 1.1 eV. Lines are Gaussians, 1 eV wide at half height, and there are no vibrations or excitations of a second electron. Everything is for 528 to 548 eV. The edge is where the cross-section first reaches 0.25 Mb, the mean energy is weighted by it, and a peak is a maximum that stands out by 3% of the highest. An initial-state shift is the depth of r²SCAN's 1s level with no hole, less the mean in the perfect cell. The O were drawn at random. In, Ga and Zn count as bonded to O within 2.65, 2.35 and 2.5 Å, and to H within 2.45, 2.2 and 2.25, and H to O within 1.3.", "film's_making": "The film is modelled by 8 cubic, periodic and stoichiometric cells of 154 atoms, with no surface and no hydrogen of their own. A learned potential cooled each from a melt, at 10 K/ps from 1,900 to 700 K, at no pressure. r²SCAN relaxed the cells to zero pressure, though a cube keeps a shear stress of about 1 GPa, and aged them: it put a vacancy (neutral, and +2) or a proton at each O, or a hydride beside each metal atom, relaxed, undid that and relaxed again, and kept any form that was over 0.04 eV lower with no O–O or metal–metal bond. A wider search can still find lower ones. A sputtered or ALD film isn't made so, and its structure may differ.", "known_errors": "At three sites in r²SCAN with a whole hole, a 3×3×3 mesh in place of the four k-points changed the cross-section by 1% on average, and moved the edge and peaks by at most 0.1 eV, though a faint peak can come or go. No larger cell was tried, and no second code has repeated a spectrum.", "lab_check": "Six measured peaks of crystalline β-Ga₂O₃, In₂O₃ and Mg(OH)₂ were compared with our nearest ones. On the scale that we had fixed beforehand, from the highest peaks of ZnO and MgO, r²SCAN's with a whole hole were 1.0 eV off on average, or 30% of the peaks' spacing, which misses our bar of 15%. That matched different peaks of MgO, so after seeing the spectra we set the scale here on ZnO alone. On it the miss is 0.5 eV (15%) with a whole hole in either functional, which is no fresh test. Half a hole does as well on the oxides, but gives no separate first peak in the hydroxide. The heights weren't checked, and we found no measured spectrum of a film like these or of a defect.", "series": "O K edges: perfect cells of amorphous In–Ga–Zn oxide (In:Ga:Zn = 1:3:6)", "cell": {"name": "cell 2", "atoms": "In7 Ga21 Zn42 O84", "side_Å": 12.38, "film's_density_g/cm³": 5.44}, "atoms": [{"O": "atom 99", "neighbours_(and_how_many_O_each_metal_has)": "Ga at 1.84 Å (4 O), Ga at 1.87 Å (4 O), In at 2.09 Å (5 O)", "initial-state_shift_in_r²SCAN_eV": 0.55, "cross-section_in_Mb_at_every_0.5_eV_from_528_eV": {"r²SCAN, whole hole": "0.00 0.00 0.00 0.00 0.00 0.00 0.00 0.01 0.05 0.15 0.35 0.61 0.86 0.98 0.90 0.87 0.91 0.99 1.10 1.24 1.21 0.99 0.76 0.59 0.48 0.42 0.39 0.36 0.35 0.33 0.31 0.28 0.27 0.28 0.28 0.29 0.34 0.35 0.33 0.31 0.33"}, "peaks_in_eV_(and_Mb)": {"r²SCAN, whole hole": "534.5 (0.98), 537.7 (1.26), 546.3 (0.35)", "r²SCAN, half a hole": "534.4 (0.78), 537.7 (1.44), 545.9 (0.39)", "LAK, whole hole": "534.4 (0.96), 537.7 (1.19), 546.3 (0.36)"}, "edge_eV": {"r²SCAN, whole hole": 532.77, "r²SCAN, half a hole": 532.71, "LAK, whole hole": 532.74}, "mean_energy_eV": {"r²SCAN, whole hole": 538.6, "r²SCAN, half a hole": 539.0, "LAK, whole hole": 538.58}}, {"O": "atom 108", "neighbours_(and_how_many_O_each_metal_has)": "Ga at 1.84 Å (4 O), Ga at 1.90 Å (4 O), Zn at 2.12 Å (4 O)", "initial-state_shift_in_r²SCAN_eV": 0.41, "cross-section_in_Mb_at_every_0.5_eV_from_528_eV": {"r²SCAN, whole hole": "0.00 0.00 0.00 0.00 0.00 0.00 0.01 0.05 0.13 0.24 0.46 0.79 1.13 1.35 1.32 1.22 1.06 0.83 0.71 0.67 0.63 0.64 0.60 0.52 0.47 0.43 0.41 0.43 0.42 0.38 0.36 0.37 0.36 0.37 0.37 0.33 0.31 0.30 0.31 0.33 0.33"}, "peaks_in_eV_(and_Mb)": {"r²SCAN, whole hole": "534.6 (1.36)", "r²SCAN, half a hole": "535.7 (1.42), 541.6 (0.58)", "LAK, whole hole": "534.5 (1.26)"}, "edge_eV": {"r²SCAN, whole hole": 532.54, "r²SCAN, half a hole": 532.55, "LAK, whole hole": 532.48}, "mean_energy_eV": {"r²SCAN, whole hole": 538.38, "r²SCAN, half a hole": 538.71, "LAK, whole hole": 538.34}}, {"O": "atom 113", "neighbours_(and_how_many_O_each_metal_has)": "Ga at 1.88 Å (4 O), Zn at 1.98 Å (4 O), Zn at 2.10 Å (4 O), In at 2.25 Å (5 O)", "initial-state_shift_in_r²SCAN_eV": 0.56, "cross-section_in_Mb_at_every_0.5_eV_from_528_eV": {"r²SCAN, whole hole": "0.00 0.00 0.00 0.00 0.00 0.00 0.00 0.02 0.08 0.30 0.65 0.98 1.15 1.00 0.76 0.69 0.77 0.94 1.15 1.15 0.98 0.81 0.72 0.63 0.52 0.44 0.40 0.39 0.43 0.46 0.41 0.34 0.29 0.26 0.27 0.27 0.25 0.24 0.26 0.30 0.33"}, "peaks_in_eV_(and_Mb)": {"r²SCAN, whole hole": "534.0 (1.15), 537.2 (1.18), 542.4 (0.46)", "r²SCAN, half a hole": "534.0 (1.01), 537.4 (1.35), 542.2 (0.63)", "LAK, whole hole": "533.9 (1.08), 537.2 (1.13), 542.5 (0.44)"}, "edge_eV": {"r²SCAN, whole hole": 532.41, "r²SCAN, half a hole": 532.28, "LAK, whole hole": 532.29}, "mean_energy_eV": {"r²SCAN, whole hole": 538.33, "r²SCAN, half a hole": 538.7, "LAK, whole hole": 538.28}}, {"O": "atom 130", "neighbours_(and_how_many_O_each_metal_has)": "Zn at 1.94 Å (4 O), Zn at 1.95 Å (5 O), Zn at 1.97 Å (4 O), In at 2.08 Å (6 O)", "initial-state_shift_in_r²SCAN_eV": -0.37, "cross-section_in_Mb_at_every_0.5_eV_from_528_eV": {"r²SCAN, whole hole": "0.00 0.00 0.00 0.00 0.00 0.01 0.03 0.07 0.15 0.28 0.43 0.54 0.65 0.77 0.92 1.01 1.02 0.95 0.82 0.71 0.73 0.87 1.02 0.97 0.82 0.67 0.60 0.60 0.51 0.41 0.36 0.34 0.32 0.29 0.26 0.23 0.23 0.25 0.28 0.30 0.30"}, "peaks_in_eV_(and_Mb)": {"r²SCAN, whole hole": "535.8 (1.03), 539.1 (1.03)", "r²SCAN, half a hole": "536.0 (1.05), 539.3 (1.24)", "LAK, whole hole": "535.7 (1.01), 539.1 (0.97)"}, "edge_eV": {"r²SCAN, whole hole": 532.39, "r²SCAN, half a hole": 532.21, "LAK, whole hole": 532.36}, "mean_energy_eV": {"r²SCAN, whole hole": 538.7, "r²SCAN, half a hole": 539.08, "LAK, whole hole": 538.66}}, {"O": "atom 109", "neighbours_(and_how_many_O_each_metal_has)": "Ga at 1.79 Å (4 O), Zn at 1.89 Å (4 O), Zn at 1.97 Å (5 O)", "initial-state_shift_in_r²SCAN_eV": -0.19, "cross-section_in_Mb_at_every_0.5_eV_from_528_eV": {"r²SCAN, whole hole": "0.00 0.00 0.00 0.00 0.00 0.00 0.02 0.06 0.14 0.29 0.48 0.67 0.82 0.94 1.12 1.25 1.24 1.11 0.89 0.70 0.59 0.51 0.45 0.44 0.46 0.43 0.42 0.45 0.46 0.41 0.37 0.38 0.37 0.34 0.35 0.37 0.38 0.39 0.41 0.42 0.42"}, "peaks_in_eV_(and_Mb)": {"r²SCAN, whole hole": "535.7 (1.27), 541.8 (0.46)", "r²SCAN, half a hole": "536.3 (1.43), 541.6 (0.58)", "LAK, whole hole": "535.5 (1.24)"}, "edge_eV": {"r²SCAN, whole hole": 532.38, "r²SCAN, half a hole": 532.35, "LAK, whole hole": 532.32}, "mean_energy_eV": {"r²SCAN, whole hole": 538.7, "r²SCAN, half a hole": 539.03, "LAK, whole hole": 538.63}}, {"O": "atom 123", "neighbours_(and_how_many_O_each_metal_has)": "Ga at 1.87 Å (4 O), Zn at 1.97 Å (4 O), Zn at 1.97 Å (4 O), Zn at 2.25 Å (5 O)", "initial-state_shift_in_r²SCAN_eV": -0.16, "cross-section_in_Mb_at_every_0.5_eV_from_528_eV": {"r²SCAN, whole hole": "0.00 0.00 0.00 0.00 0.00 0.00 0.01 0.05 0.15 0.34 0.55 0.75 0.91 1.00 1.11 1.05 0.82 0.76 0.84 0.84 0.80 0.77 0.70 0.61 0.55 0.51 0.54 0.59 0.60 0.54 0.50 0.49 0.45 0.41 0.37 0.31 0.27 0.25 0.24 0.23 0.25"}, "peaks_in_eV_(and_Mb)": {"r²SCAN, whole hole": "535.1 (1.12), 537.2 (0.85), 541.8 (0.60)", "r²SCAN, half a hole": "535.1 (1.15), 538.3 (1.00), 541.5 (0.78)", "LAK, whole hole": "535.0 (1.08), 537.2 (0.83), 541.8 (0.58)"}, "edge_eV": {"r²SCAN, whole hole": 532.28, "r²SCAN, half a hole": 532.2, "LAK, whole hole": 532.19}, "mean_energy_eV": {"r²SCAN, whole hole": 538.62, "r²SCAN, half a hole": 539.01, "LAK, whole hole": 538.59}}, {"O": "atom 100", "neighbours_(and_how_many_O_each_metal_has)": "Ga at 1.83 Å (4 O), Zn at 1.89 Å (4 O), Zn at 1.95 Å (4 O)", "initial-state_shift_in_r²SCAN_eV": -0.27, "cross-section_in_Mb_at_every_0.5_eV_from_528_eV": {"r²SCAN, whole hole": "0.00 0.00 0.00 0.00 0.00 0.01 0.03 0.07 0.15 0.30 0.59 0.86 0.93 0.93 0.90 0.86 0.86 0.84 0.82 0.90 1.00 0.93 0.77 0.64 0.55 0.44 0.35 0.33 0.34 0.31 0.28 0.30 0.31 0.33 0.37 0.39 0.40 0.43 0.46 0.44 0.38"}, "peaks_in_eV_(and_Mb)": {"r²SCAN, whole hole": "534.1 (0.93), 538.0 (1.00), 547.0 (0.46)", "r²SCAN, half a hole": "535.9 (0.99), 538.2 (1.22), 546.9 (0.53)", "LAK, whole hole": "534.5 (0.89), 538.0 (0.98), 547.1 (0.45)"}, "edge_eV": {"r²SCAN, whole hole": 532.37, "r²SCAN, half a hole": 532.37, "LAK, whole hole": 532.27}, "mean_energy_eV": {"r²SCAN, whole hole": 538.7, "r²SCAN, half a hole": 539.04, "LAK, whole hole": 538.64}}, {"O": "atom 103", "neighbours_(and_how_many_O_each_metal_has)": "Ga at 1.83 Å (4 O), Zn at 1.99 Å (4 O), Zn at 2.08 Å (5 O), Ga at 2.21 Å (5 O)", "initial-state_shift_in_r²SCAN_eV": 0.17, "cross-section_in_Mb_at_every_0.5_eV_from_528_eV": {"r²SCAN, whole hole": "0.00 0.00 0.00 0.00 0.00 0.00 0.01 0.04 0.11 0.23 0.42 0.65 0.98 1.24 1.29 1.22 1.07 0.89 0.75 0.71 0.72 0.68 0.64 0.61 0.55 0.55 0.59 0.52 0.41 0.37 0.37 0.41 0.41 0.37 0.33 0.30 0.28 0.29 0.31 0.30 0.28"}, "peaks_in_eV_(and_Mb)": {"r²SCAN, whole hole": "534.9 (1.29), 541.0 (0.59), 543.7 (0.41)", "r²SCAN, half a hole": "535.4 (1.30), 540.8 (0.83), 543.4 (0.53)", "LAK, whole hole": "534.8 (1.27), 541.0 (0.57), 543.8 (0.40)"}, "edge_eV": {"r²SCAN, whole hole": 532.55, "r²SCAN, half a hole": 532.64, "LAK, whole hole": 532.48}, "mean_energy_eV": {"r²SCAN, whole hole": 538.51, "r²SCAN, half a hole": 538.86, "LAK, whole hole": 538.47}}], "mean_spectrum_of_those_atoms": {"cross-section_in_Mb_at_every_0.5_eV_from_528_eV": {"r²SCAN, whole hole": "0.00 0.00 0.00 0.00 0.00 0.00 0.01 0.05 0.12 0.27 0.49 0.73 0.93 1.03 1.04 1.02 0.97 0.91 0.89 0.87 0.83 0.78 0.71 0.63 0.55 0.49 0.46 0.46 0.44 0.40 0.37 0.36 0.35 0.33 0.32 0.31 0.31 0.31 0.32 0.33 0.33", "r²SCAN, half a hole": "0.00 0.00 0.00 0.00 0.00 0.01 0.04 0.08 0.16 0.27 0.42 0.60 0.77 0.88 0.97 1.04 1.08 1.07 1.06 1.07 1.05 1.03 0.96 0.85 0.73 0.65 0.63 0.62 0.57 0.52 0.49 0.46 0.43 0.42 0.39 0.36 0.35 0.36 0.37 0.37 0.37", "LAK, whole hole": "0.00 0.00 0.00 0.00 0.00 0.00 0.02 0.05 0.14 0.30 0.52 0.75 0.91 0.99 1.01 0.99 0.94 0.89 0.85 0.83 0.80 0.74 0.67 0.60 0.53 0.47 0.45 0.44 0.42 0.38 0.36 0.35 0.34 0.32 0.32 0.31 0.30 0.31 0.32 0.32 0.32"}, "peaks_in_eV_(and_Mb)": {"r²SCAN, whole hole": "534.9 (1.04)", "r²SCAN, half a hole": "536.0 (1.08)", "LAK, whole hole": "534.9 (1.01)"}, "edge_eV": {"r²SCAN, whole hole": 532.45, "r²SCAN, half a hole": 532.4, "LAK, whole hole": 532.37}, "mean_energy_eV": {"r²SCAN, whole hole": 538.57, "r²SCAN, half a hole": 538.93, "LAK, whole hole": 538.52}}, "run_times": ["r²SCAN ground state, with core levels and field gradients, in VASP (154 atoms): 357 s on 16 vCPUs (Intel Xeon).", "r²SCAN single point with a core hole, and its absorption at that density, in VASP, 8 runs (154 atoms): 1,283 to 2,300 s each on 16 vCPUs (AMD EPYC, Intel Xeon).", "r²SCAN single point with half a core hole, and its absorption at that density, in VASP, 8 runs (154 atoms): 1,180 to 2,582 s each on 16 vCPUs (AMD EPYC, Intel Xeon).", "LAK single point with a core hole, and its absorption at that density, in VASP, 8 runs (154 atoms): 1,396 to 2,055 s each on 16 vCPUs (AMD EPYC, Intel Xeon).", "LAK ground state, with core levels and field gradients, in VASP (154 atoms): 586 s on 16 vCPUs (AMD EPYC)."]}